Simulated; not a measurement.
{"formula": "VRhPdZn", "space_group": "P4mm", "property": "altermagnetism and spin splitting", "method": {"name": "r²SCAN", "program": "dft", "known_error": "Its classing of a given order agreed with a second analysis for all 137 antiferromagnets in our tests, so it is as sure as the calculated order and structure."}, "notes": ["The remaining notes are on the crystal's structure and ground state.", "A non-collinear magnetic order, of which none was calculated, may be lower.", "r²SCAN can give a metal moments that are too large, or that the real one lacks, and can choose the wrong order."], "caution": "The crystal's structure or ground state is in some doubt; see the notes after the results.", "structure": {"cell": {"a": 2.822, "c": 6.952}, "sites": [["V", "1a", 0, 0, 0], ["Rh", "1b", 0.5, 0.5, 0.2312], ["Pd", "1b", 0.5, 0.5, 0.7323], ["Zn", "1a", 0, 0, 0.4803]], "relaxed_in": "r²SCAN", "starting_structure": "a calculated one from the Alexandria database"}, "values": {"is_altermagnet": false, "largest_spin_moment_within_a_sphere_μB": 1.16}, "ground_state": {"method": "r²SCAN", "program": "dft", "energy_above_hull_meV_per_atom": 70, "magnetic_order": "antiferromagnetic"}, "notes_on_the_results": {"notes": ["In the calculated order, spins are opposed in 1/4 of the V–V pairs at 2.82 Å and in half at 3.99 Å. The real crystal's pattern can be another.", "It isn't an altermagnet, since a translation takes one spin's atoms to the other's, which makes the two spins' bands the same at every k-point. None of the orders that were searched is one.", "The remaining notes are on the crystal's structure and ground state.", "In its magnetic order, a distortion shifts atoms by up to 0.06 Å, which is averaged out in the structure that is given."]}}